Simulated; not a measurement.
{"material": "C49-TiSi₂ on AlGaN₂(0001)", "family": "contacts to nitride semiconductors", "design": {"semiconductor": "AlGaN2", "face": "(0001)", "contact": "C49-TiSi2"}, "name": "C49-TiSi₂ on AlGaN₂(0001)", "semiconductor": "AlGaN2", "semiconductor_face": "(0001)", "contact": "C49-TiSi2", "contact_structure": "C49", "contact_space_group": "Cmcm", "spin": "none, so any magnetic order is left out", "terminating_element": null, "segregated_element": null, "method": "Periodic cells of alternating semiconductor and contact, each with two interfaces and its own orientation of the contact, which takes the strain. The learned potential PET-MAD chose each cell's endings and arrangement. Our DFT code then relaxed all but the semiconductor's middle in r²SCAN (PAW, 480 eV). A barrier joins r²SCAN's Fermi level to the bulk's HSE06 band edges through the electrostatic potential in that middle, with spin–orbit coupling in the valence edge. It is the named face's, and the interface energy is the mean of that face's and the opposite one's. The interface energy is against the bulk semiconductor and the strained contact, whose strain energy is the learned potential's, at the chemical potentials given, which are in the middle of any range that is left free, and against the pure element for any added atoms. That with no reservoir has each cell at the potentials that favour it least, of those that the two crystals allow with the difference between the two mixed elements held as given. A relaxation has settled once its forces are under 0.12 eV/Å and the next step promises under 0.03 eV, or once they are under 0.35 eV/Å and two steps have gained under 0.03 eV.", "check_against_measurements": {"summary": "This method failed its comparison with measurements on such contacts. Against published electron barriers of 13 contacts on GaN and AlN, it was 1.16 eV off (root mean square), though studies of n-type and p-type layers differ by more than that among themselves. Within one study, the difference between two contacts was 1.00 eV off, which is worse than the 0.42 eV of predicting none. AlGaN₂, BN, most compounds and interface energies are unchecked. That comparison came before the search was made to favour stoichiometric faces, and a rerun of most of its cases was still worse than predicting none. The calculated gaps of GaN and AlN are 3.15 and 5.61 eV, against a measured 3.43 (Liu et al., MRS Proceedings) and 6.02 (Physical Review B 82, 075208, 2010). So these values are this method's, and aren't known to be a real contact's.", "properties": {}}, "notes": ["with one cell, the barrier is that of the arrangement found, and another search could give a different one", "across this face the ordered alloy is a stack of pure planes, and each face is tried with only three of its four endings, so which parent compound's layer the contact meets, and a surplus of up to a plane, needn't be a preference", "on this polar face the barrier is rough, as the potential's slope in the semiconductor's middle is followed in a straight line to the face", "every interface is clean and at 0 K; the search lets the outer 3 to 4 Å of each crystal mix, which for a reactive metal can take up most or all of the contact, as that may be only 11 Å thick", "the search is short and can miss the lowest arrangement, and the barriers have no image lowering or band bending", "the k-mesh is shifted to leave out the zone's centre, so states at a band's very edge aren't sampled; a negative barrier means that the Fermi level lies in the band, and its size is rough", "VASP supplied the band edges' small steps from the k-mesh to the true extrema, and the spin–orbit shift", "the two mixed elements' chemical potentials differ as the energies of formation of AlN and GaN do, or as nearly as the contact allows", "in choosing the cells, any more or less N than a stoichiometric face has was priced at whichever end of the semiconductor's range of chemical potentials favours it least", "AlGaN₂ is an ordered crystal, which stands for the alloy with equal parts", "the search could add or remove outer atoms, so the element that meets the contact needn't be the one that usually ends this face"], "caution": "Some of these results are doubtful; see the notes after them.", "electron_barrier_eV": 1.33, "hole_barrier_eV": 2.86, "hse06_band_gap_eV": 4.18, "interface_energy_J_per_m2": 0.66, "interface_energy_with_no_reservoir_J_per_m2": 1.51, "values_are": "means over the cells", "cells_without_a_result": 0, "barrier_standard_error_eV": 0.27, "barrier_standard_error_is": "from the 0.27 eV by which such a contact's cells usually scatter", "chemical_potentials_against_the_elements_eV": {"Al": -2.6, "Ga": -0.65, "N": -0.65, "Ti": -0.83, "Si": -0.41}, "cells": [{"contact_face": "(001)", "contact_strains_percent": [3.0, -6.9], "area_angstrom2": 68.5, "formula": "Al32Ga32N72Si51Ti28", "electron_barrier_eV": 1.33, "hole_barrier_eV": 2.86, "interface_energy_J_per_m2": 0.66, "rough_electron_barrier_at_the_opposite_face_eV": 0.86, "k_mesh": [4, 4, 1], "largest_force_eV_per_angstrom": 0.025, "relaxation_settled": true, "thickest_mixed_layer_angstrom": 0.0, "contact_atoms": 79, "contact_atoms_over_3.6_angstrom_from_the_semiconductors": 51, "structure_from_the_learned_potential": {"lattice_angstrom": [[-1.573, 8.172, 0.0], [-7.864, -2.724, 0.0], [1.168, 3.699, 37.643]], "species": ["Ti", "Si", "Ti", "Si", "Ti", "Si", "Si", "Si", "Si", "Si", "Si", "Ti", "Ti", "Si", "Ti", "Ti", "N", "N", "N", "N", "N", "N", "N", "N", "Ga", "Ga", "Ga", "Ga", "Ga", "Ga", "Ga", "Ga", "N", "N", "N", "N", "N", "N", "N", "N", "Al", "Al", "Al", "Al", "Al", "Al", "Al", "Al", "N", "N", "N", "N", "N", "N", "N", "N", "Ga", "Ga", "Ga", "Ga", "Ga", "Ga", "Ga", "Ga", "N", "N", "N", "N", "N", "N", "N", "N", "Al", "Al", "Al", "Al", "Al", "Al", "Al", "Al", "N", "N", "N", "N", "N", "N", "N", "N", "Ga", "Ga", "Ga", "Ga", "Ga", "Ga", "Ga", "Ga", "N", "N", "N", "N", "N", "N", "N", "N", "Al", "Al", "Al", "Al", "Al", "Al", "Al", "Al", "N", "N", "N", "N", "N", "N", "N", "N", "Ga", "Ga", "Ga", "Ga", "Ga", "Ga", "Ga", "Ga", "Al", "N", "N", "N", "N", "N", "N", "N", "N", "Al", "Al", "Al", "Al", "Al", "Al", "Al", "N", "N", "N", "N", "N", "N", "N", "Si", "Si", "Si", "Ti", "Si", "N", "Ti", "Si", "Ti", "Si", "Si", "Si", "Ti", "Si", "Ti", "Si", "Si", "Si", "Ti", "Ti", "Ti", "Ti", "Si", "Si", "Si", "Si", "Si", "Si", "Ti", "Ti", "Ti", "Si", "Si", "Si", "Si", "Si", "Si", "Ti", "Ti", "Ti", "Si", "Si", "Si", "Si", "Si", "Si", "Ti", "Ti", "Ti", "Si", "Si", "Si", "Si", "Si", "Si", "Ti", "Ti", "Ti", "Si", "Si", "Si", "Si", "Si", "Si"], "cartesian_positions_angstrom": [[-3.149, -0.076, -14.22], [-6.954, 4.348, -14.166], [-1.571, 6.312, -14.162], [-1.095, 3.646, -14.149], [-6.4, 1.784, -14.146], [-0.691, 0.777, -14.09], [-3.7, 2.431, -14.008], [-4.033, 5.606, -13.967], [-5.687, -0.741, -13.934], [-5.266, 3.331, -12.4], [-8.731, 5.366, -12.385], [-6.01, 5.833, -12.362], [-7.68, -0.142, -12.337], [-8.122, 2.472, -12.282], [-2.7, 4.136, -12.253], [-4.741, 0.771, -12.042], [-3.263, 0.011, -10.672], [-4.757, 2.676, -10.658], [-1.51, 2.76, -10.662], [-9.398, 5.436, -10.644], [-6.308, 0.05, -10.607], [-3.118, 5.33, -10.561], [-7.86, 2.751, -10.497], [-6.265, 5.468, -10.398], [-3.196, 7.22, -10.092], [-3.05, 1.807, -9.93], [-7.846, 4.546, -9.812], [-4.693, 4.523, -9.812], [-6.328, 1.823, -9.802], [-7.871, -0.945, -9.805], [-1.535, 4.528, -9.766], [-4.75, -0.892, -9.769], [-3.154, 7.264, -8.036], [-3.135, 1.826, -7.976], [-7.864, -0.915, -7.906], [-6.29, 1.82, -7.887], [-4.715, 4.521, -7.89], [-7.873, 4.536, -7.886], [-4.73, -0.894, -7.871], [-1.557, 4.538, -7.862], [-3.124, 0.002, -7.349], [-3.148, 5.469, -7.332], [-1.6, 8.148, -7.326], [-6.292, 5.443, -7.297], [-4.702, 2.716, -7.303], [-1.58, 2.721, -7.298], [-6.295, 0.004, -7.277], [-7.859, 2.731, -7.269], [-6.298, 0.0, -5.42], [-7.861, 2.726, -5.413], [-3.139, 0.003, -5.466], [-4.712, 2.718, -5.436], [-6.291, 5.448, -5.431], [-0.011, -0.003, -5.451], [-1.577, 2.721, -5.436], [-3.147, 5.459, -5.452], [-7.869, -0.914, -4.744], [-1.58, 4.543, -4.749], [-4.711, -0.904, -4.752], [-6.288, 1.818, -4.738], [-7.868, 4.548, -4.745], [-3.15, 7.266, -4.748], [-3.144, 1.809, -4.745], [-4.714, 4.541, -4.752], [-7.864, -0.908, -2.798], [-1.573, 4.54, -2.798], [-4.718, -0.908, -2.798], [-6.291, 1.816, -2.798], [-7.864, 4.54, -2.798], [-3.145, 7.264, -2.798], [-3.145, 1.816, -2.798], [-4.718, 4.54, -2.798], [-6.291, 0.0, -2.226], [-7.864, 2.724, -2.226], [-3.145, 0.0, -2.226], [-4.718, 2.724, -2.226], [-6.291, 5.448, -2.226], [0.0, 0.0, -2.226], [-1.573, 2.724, -2.226], [-3.145, 5.448, -2.226], [-6.291, 0.0, -0.334], [-7.864, 2.724, -0.334], [-3.145, 0.0, -0.334], [-4.718, 2.724, -0.334], [-6.291, 5.448, -0.334], [0.0, 0.0, -0.334], [-1.573, 2.724, -0.334], [-3.145, 5.448, -0.334], [-7.864, -0.908, 0.334], [-1.573, 4.54, 0.334], [-4.718, -0.908, 0.334], [-6.291, 1.816, 0.334], [-7.864, 4.54, 0.334], [-3.145, 7.264, 0.334], [-3.145, 1.816, 0.334], [-4.718, 4.54, 0.334], [-7.864, -0.908, 2.3], [-1.573, 4.54, 2.3], [-4.718, -0.908, 2.3], [-6.291, 1.816, 2.3], [-7.864, 4.54, 2.3], [-3.145, 7.264, 2.3], [-3.145, 1.816, 2.3], [-4.718, 4.54, 2.3], [-6.291, 0.0, 2.872], [-7.864, 2.724, 2.872], [-3.145, 0.0, 2.872], [-4.718, 2.724, 2.872], [-6.291, 5.448, 2.872], [0.0, 0.0, 2.872], [-1.573, 2.724, 2.872], [-3.145, 5.448, 2.872], [-6.287, 0.017, 4.772], [-7.86, 2.709, 4.79], [-3.15, 0.003, 4.771], [-4.729, 2.734, 4.774], [-6.297, 5.458, 4.775], [0.014, -0.008, 4.771], [-1.579, 2.72, 4.778], [-3.147, 5.443, 4.772], [-7.852, -0.908, 5.393], [-1.58, 4.535, 5.426], [-4.724, -0.897, 5.425], [-6.277, 1.819, 5.454], [-7.849, 4.524, 5.421], [-3.144, 7.266, 5.392], [-3.164, 1.821, 5.413], [-4.729, 4.549, 5.421], [-6.308, 0.002, 7.983], [-3.136, 7.275, 7.359], [-4.729, -0.875, 7.41], [-4.747, 4.574, 7.39], [-7.842, -0.925, 7.357], [-3.186, 1.823, 7.39], [-1.602, 4.514, 7.426], [-7.834, 4.491, 7.42], [-6.253, 1.821, 7.473], [-9.4, 5.418, 7.859], [-3.185, 5.468, 7.927], [-3.139, 0.016, 7.919], [-1.59, 2.661, 7.89], [-6.307, 5.485, 7.967], [-7.86, 2.662, 7.966], [-4.692, 2.795, 8.028], [-1.517, 2.321, 9.756], [-3.363, 5.673, 9.836], [-9.315, 5.347, 9.82], [-2.907, -0.024, 9.841], [-6.378, 5.788, 9.859], [-4.524, 3.102, 9.921], [-7.944, 2.351, 9.862], [-1.359, 0.674, 10.326], [-4.868, 6.535, 10.528], [-6.349, -1.892, 10.572], [-1.524, 6.099, 10.64], [-8.255, 0.699, 10.54], [-6.634, -0.149, 9.953], [-3.514, 1.759, 11.059], [-3.744, 4.336, 10.99], [-6.23, 3.271, 11.076], [-5.773, 0.688, 11.332], [-7.821, 4.71, 12.637], [-1.359, 1.023, 12.68], [-1.999, 3.688, 12.861], [-4.162, -0.232, 12.842], [-5.154, 5.438, 12.955], [-2.573, 6.27, 12.943], [-4.604, 2.886, 12.977], [-7.377, 1.696, 12.889], [-6.747, -0.912, 13.053], [-3.218, 1.485, 14.613], [-1.679, 7.897, 14.69], [-6.414, 3.337, 14.707], [-6.955, 5.926, 14.642], [-3.73, 4.252, 14.672], [-0.704, 2.38, 14.644], [-1.08, 5.331, 14.656], [-5.752, 0.784, 14.64], [-4.179, 7.111, 14.653], [-1.996, 3.681, 16.453], [-6.714, -0.867, 16.429], [-5.138, 5.487, 16.444], [-7.742, 4.625, 16.45], [-4.568, 2.82, 16.413], [-1.459, 1.013, 16.43], [-4.188, -0.124, 16.415], [-2.616, 6.239, 16.447], [-7.333, 1.682, 16.431], [-3.25, 1.508, 18.198], [-1.684, 7.869, 18.207], [-6.387, 3.322, 18.205], [-6.945, 6.009, 18.206], [-3.806, 4.178, 18.21], [-0.648, 2.364, 18.209], [-1.048, 5.311, 18.214], [-5.765, 0.763, 18.201], [-4.213, 7.13, 18.211], [-1.994, 3.67, 19.965], [-6.705, -0.855, 19.984], [-5.148, 5.495, 19.973], [-7.744, 4.635, 19.97], [-4.588, 2.804, 19.983], [-1.45, 0.995, 19.981], [-4.179, -0.115, 20.004], [-2.628, 6.227, 19.982], [-7.33, 1.698, 19.98], [-3.229, 1.521, 21.759], [-1.709, 7.852, 21.749], [-6.378, 3.331, 21.735], [-6.96, 6.003, 21.738], [-3.813, 4.18, 21.752], [-0.639, 2.354, 21.754], [-1.056, 5.318, 21.73], [-5.773, 0.803, 21.795], [-4.189, 7.111, 21.813]]}, "structure_relaxed_in_r2scan": {"lattice_angstrom": [[-1.573, 8.172, 0.0], [-7.864, -2.724, 0.0], [1.147, 3.724, 37.715]], "species": ["Ti", "Si", "Ti", "Si", "Ti", "Si", "Si", "Si", "Si", "Si", "Si", "Ti", "Ti", "Si", "Ti", "Ti", "N", "N", "N", "N", "N", "N", "N", "N", "Ga", "Ga", "Ga", "Ga", "Ga", "Ga", "Ga", "Ga", "N", "N", "N", "N", "N", "N", "N", "N", "Al", "Al", "Al", "Al", "Al", "Al", "Al", "Al", "N", "N", "N", "N", "N", "N", "N", "N", "Ga", "Ga", "Ga", "Ga", "Ga", "Ga", "Ga", "Ga", "N", "N", "N", "N", "N", "N", "N", "N", "Al", "Al", "Al", "Al", "Al", "Al", "Al", "Al", "N", "N", "N", "N", "N", "N", "N", "N", "Ga", "Ga", "Ga", "Ga", "Ga", "Ga", "Ga", "Ga", "N", "N", "N", "N", "N", "N", "N", "N", "Al", "Al", "Al", "Al", "Al", "Al", "Al", "Al", "N", "N", "N", "N", "N", "N", "N", "N", "Ga", "Ga", "Ga", "Ga", "Ga", "Ga", "Ga", "Ga", "Al", "N", "N", "N", "N", "N", "N", "N", "N", "Al", "Al", "Al", "Al", "Al", "Al", "Al", "N", "N", "N", "N", "N", "N", "N", "Si", "Si", "Si", "Ti", "Si", "N", "Ti", "Si", "Ti", "Si", "Si", "Si", "Ti", "Si", "Ti", "Si", "Si", "Si", "Ti", "Ti", "Ti", "Ti", "Si", "Si", "Si", "Si", "Si", "Si", "Ti", "Ti", "Ti", "Si", "Si", "Si", "Si", "Si", "Si", "Ti", "Ti", "Ti", "Si", "Si", "Si", "Si", "Si", "Si", "Ti", "Ti", "Ti", "Si", "Si", "Si", "Si", "Si", "Si", "Ti", "Ti", "Ti", "Si", "Si", "Si", "Si", "Si", "Si"], "cartesian_positions_angstrom": [[-3.106, -0.073, -14.213], [-6.959, 4.312, -14.144], [-1.544, 6.279, -14.186], [-1.01, 3.661, -14.158], [-6.356, 1.786, -14.175], [-0.649, 0.752, -14.089], [-3.662, 2.408, -14.014], [-4.043, 5.606, -13.938], [-5.616, -0.729, -13.995], [-5.252, 3.337, -12.419], [-8.718, 5.288, -12.379], [-6.107, 5.847, -12.373], [-7.531, -0.165, -12.426], [-8.076, 2.453, -12.285], [-2.6, 4.11, -12.304], [-4.682, 0.765, -12.076], [-3.24, 0.033, -10.611], [-4.773, 2.697, -10.607], [-1.534, 2.773, -10.582], [-9.398, 5.413, -10.61], [-6.298, 0.036, -10.572], [-3.1, 5.327, -10.535], [-7.85, 2.75, -10.466], [-6.252, 5.484, -10.377], [-3.189, 7.209, -10.101], [-3.068, 1.828, -9.926], [-7.828, 4.554, -9.816], [-4.682, 4.538, -9.829], [-6.321, 1.814, -9.807], [-7.885, -0.94, -9.849], [-1.533, 4.539, -9.761], [-4.738, -0.882, -9.777], [-3.156, 7.262, -7.996], [-3.143, 1.828, -7.934], [-7.865, -0.917, -7.905], [-6.292, 1.816, -7.863], [-4.715, 4.525, -7.87], [-7.868, 4.539, -7.866], [-4.73, -0.893, -7.849], [-1.556, 4.542, -7.832], [-3.126, 0.005, -7.354], [-3.148, 5.468, -7.336], [-1.599, 8.151, -7.34], [-6.289, 5.446, -7.308], [-4.706, 2.718, -7.307], [-1.578, 2.72, -7.312], [-6.301, 0.0, -7.291], [-7.857, 2.733, -7.277], [-6.298, -0.002, -5.41], [-7.86, 2.728, -5.399], [-3.139, 0.003, -5.446], [-4.713, 2.719, -5.418], [-6.29, 5.448, -5.418], [-0.009, -0.002, -5.439], [-1.573, 2.72, -5.423], [-3.147, 5.456, -5.434], [-7.869, -0.915, -4.755], [-1.578, 4.542, -4.761], [-4.712, -0.905, -4.764], [-6.288, 1.816, -4.749], [-7.868, 4.548, -4.757], [-3.149, 7.265, -4.759], [-3.143, 1.81, -4.757], [-4.714, 4.541, -4.761], [-7.864, -0.908, -2.798], [-1.573, 4.54, -2.798], [-4.718, -0.908, -2.798], [-6.291, 1.816, -2.798], [-7.864, 4.54, -2.798], [-3.145, 7.264, -2.798], [-3.145, 1.816, -2.798], [-4.718, 4.54, -2.798], [-6.291, 0.0, -2.226], [-7.864, 2.724, -2.226], [-3.145, 0.0, -2.226], [-4.718, 2.724, -2.226], [-6.291, 5.448, -2.226], [0.0, 0.0, -2.226], [-1.573, 2.724, -2.226], [-3.145, 5.448, -2.226], [-6.291, 0.0, -0.334], [-7.864, 2.724, -0.334], [-3.145, 0.0, -0.334], [-4.718, 2.724, -0.334], [-6.291, 5.448, -0.334], [0.0, 0.0, -0.334], [-1.573, 2.724, -0.334], [-3.145, 5.448, -0.334], [-7.864, -0.908, 0.334], [-1.573, 4.54, 0.334], [-4.718, -0.908, 0.334], [-6.291, 1.816, 0.334], [-7.864, 4.54, 0.334], [-3.145, 7.264, 0.334], [-3.145, 1.816, 0.334], [-4.718, 4.54, 0.334], [-7.864, -0.908, 2.3], [-1.573, 4.54, 2.3], [-4.718, -0.908, 2.3], [-6.291, 1.816, 2.3], [-7.864, 4.54, 2.3], [-3.145, 7.264, 2.3], [-3.145, 1.816, 2.3], [-4.718, 4.54, 2.3], [-6.291, 0.0, 2.872], [-7.864, 2.724, 2.872], [-3.145, 0.0, 2.872], [-4.718, 2.724, 2.872], [-6.291, 5.448, 2.872], [0.0, 0.0, 2.872], [-1.573, 2.724, 2.872], [-3.145, 5.448, 2.872], [-6.289, 0.015, 4.76], [-7.863, 2.709, 4.778], [-3.147, 0.003, 4.757], [-4.726, 2.734, 4.762], [-6.299, 5.456, 4.764], [0.014, -0.011, 4.757], [-1.579, 2.717, 4.766], [-3.146, 5.444, 4.764], [-7.854, -0.914, 5.404], [-1.582, 4.529, 5.44], [-4.723, -0.896, 5.429], [-6.278, 1.821, 5.459], [-7.853, 4.524, 5.435], [-3.143, 7.267, 5.406], [-3.164, 1.818, 5.426], [-4.73, 4.549, 5.432], [-6.313, 0.008, 7.979], [-3.135, 7.275, 7.352], [-4.728, -0.872, 7.385], [-4.751, 4.579, 7.383], [-7.846, -0.936, 7.344], [-3.185, 1.816, 7.384], [-1.601, 4.503, 7.42], [-7.844, 4.493, 7.41], [-6.255, 1.83, 7.441], [-9.406, 5.413, 7.914], [-3.18, 5.468, 7.946], [-3.141, 0.007, 7.95], [-1.589, 2.647, 7.926], [-6.318, 5.49, 7.985], [-7.862, 2.665, 7.987], [-4.694, 2.797, 8.041], [-1.523, 2.29, 9.77], [-3.364, 5.667, 9.814], [-9.311, 5.338, 9.848], [-2.908, -0.052, 9.85], [-6.407, 5.818, 9.834], [-4.514, 3.094, 9.92], [-7.918, 2.354, 9.861], [-1.355, 0.65, 10.374], [-4.877, 6.486, 10.542], [-6.361, -1.848, 10.591], [-1.496, 6.017, 10.718], [-8.247, 0.681, 10.561], [-6.642, -0.12, 9.87], [-3.528, 1.733, 11.038], [-3.72, 4.338, 10.954], [-6.234, 3.22, 11.075], [-5.769, 0.641, 11.287], [-7.799, 4.667, 12.655], [-1.36, 1.074, 12.701], [-1.984, 3.714, 12.822], [-4.166, -0.224, 12.871], [-5.116, 5.469, 12.943], [-2.589, 6.295, 12.974], [-4.584, 2.888, 12.965], [-7.35, 1.666, 12.89], [-6.716, -0.937, 13.039], [-3.217, 1.509, 14.628], [-1.659, 7.899, 14.688], [-6.39, 3.328, 14.688], [-6.941, 5.903, 14.638], [-3.737, 4.236, 14.681], [-0.692, 2.391, 14.64], [-1.035, 5.339, 14.64], [-5.731, 0.782, 14.634], [-4.177, 7.145, 14.64], [-1.973, 3.691, 16.464], [-6.697, -0.862, 16.426], [-5.116, 5.502, 16.453], [-7.724, 4.626, 16.459], [-4.561, 2.83, 16.439], [-1.439, 1.022, 16.435], [-4.183, -0.126, 16.442], [-2.594, 6.245, 16.466], [-7.318, 1.684, 16.447], [-3.232, 1.519, 18.227], [-1.664, 7.876, 18.232], [-6.366, 3.334, 18.228], [-6.932, 6.007, 18.228], [-3.786, 4.186, 18.236], [-0.641, 2.363, 18.233], [-1.026, 5.328, 18.237], [-5.747, 0.779, 18.229], [-4.186, 7.142, 18.239], [-1.966, 3.676, 20.018], [-6.7, -0.846, 20.009], [-5.127, 5.508, 20.009], [-7.727, 4.644, 20.012], [-4.57, 2.821, 20.023], [-1.432, 1.006, 20.029], [-4.176, -0.119, 20.027], [-2.613, 6.231, 20.03], [-7.318, 1.697, 20.023], [-3.225, 1.525, 21.829], [-1.69, 7.863, 21.819], [-6.355, 3.342, 21.789], [-6.948, 6.008, 21.769], [-3.787, 4.208, 21.785], [-0.64, 2.338, 21.818], [-1.02, 5.342, 21.794], [-5.76, 0.808, 21.852], [-4.173, 7.146, 21.878]]}}], "notes_on_the_results": {"notes": ["in cell 1 the two interfaces together hold much more N than the semiconductor's formula gives, as the search could add and remove atoms; a real contact with less N to draw on could have another barrier", "the search could add or remove atoms at the chemical potentials given, as if from a reservoir, and the interface energy includes what that gained; had the two crystals been their only source, with pure elements left over or the alloy's proportions shifted, the same cells would give 1.51 J/m², or less if those elements reacted in turn"]}, "run_times": ["structure search with the learned potential PET-MAD (215 atoms): 925 s on 16 vCPUs (AMD EPYC).", "r²SCAN relaxation in our DFT code (215 atoms): 814 s on 16 vCPUs (AMD EPYC).", "r²SCAN single point in our DFT code (215 atoms): 1,354 s on 16 vCPUs (AMD EPYC)."]}